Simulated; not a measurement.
{"formula": "Ca2Rh3As2", "space_group": "C2/m", "property": "optical response and colour of a metal", "method": {"name": "r²SCAN", "program": "dft", "known_error": "In our tests on 21 metals, its reflectance near 633 nm missed the measured one by 4 percentage points in the median, but by 19 to 28 in copper, TiN and AuAl₂, and in an earlier test by 38 in VN."}, "notes": ["The spectrum is that of independent particles, without local fields or spin–orbit coupling. The free electrons' damping isn't calculated, but taken as 0.1 eV. The transitions between bands are smeared by 0.1 eV, and their lifetimes, which would smooth peaks and dips, are left out.", "A reflectance is a flat surface's at normal incidence, and the colour is that of its mirror reflection in daylight. They and ε are means over polarisations. The film is free-standing and has that mean ε, and the sunlight is AM1.5G. The sphere is far smaller than the wavelength, and a value for a range is a mean over photon energy.", "The lowest plasmon is taken as the first energy at which ε₁ rises through zero with an ε₂ under 2, or under 5 if that zero is sharp. The strongest peak of energy loss can lie far higher. Over 8 eV ε₁ often grazes zero, so the plasmon can be many eV wide, and another zero could have counted. Its energy hasn't been tested against measurement."], "values": {"unscreened_plasma_energy_of_free_electrons_eV": 3.25, "least_unscreened_plasma_energy_over_polarisations_eV": 1.97, "polarisation_of_plasmon_and_onset": "in the direction in which the crystal conducts best", "lowest_plasmon_eV": 15.79, "interband_onset_eV": null, "reflectance_percent": {"450 nm": 46, "550 nm": 45, "633 nm": 48, "650 nm": 49}, "permittivity_at_633_nm": {"ε1": -0.6, "ε2": 14}, "interband_ε2": {"0.5 eV": 60, "0.75 eV": 45, "1 eV": 27, "1.25 eV": 21, "1.5 eV": 20, "2 eV": 13, "3 eV": 9.0, "5 eV": 6.3}, "plasmonic_quality_−ε1/ε2_at_633_nm": 0.04, "colour_CIELAB": {"L*": 73, "a*": 1, "b*": 1, "C*": 1}, "sunlight_absorbed_by_an_opaque_piece_percent": 46, "daylight_through_a_10_nm_film_percent": 32, "width_of_hyperbolic_range_eV": 0.0, "absorption_of_a_small_sphere_in_water_um2_per_um3": {"400 to 700 nm": 20, "700 to 1350 nm": 6.6}, "mean_interband_ε2_from_800_to_2500_nm": 33}, "structure": {"cell": {"a": 10.588, "b": 3.8, "c": 7.084, "beta": 114.13}, "sites": [["Ca", "4i", 0.3751, 0, 0.2345], ["Rh", "2a", 0, 0, 0], ["Rh", "4i", 0.1396, 0, 0.4324], ["As", "4i", 0.3492, 0, 0.7742]], "relaxed_in": "r²SCAN", "starting_structure": "a calculated one from the Alexandria database"}, "ground_state": {"method": "r²SCAN", "program": "dft", "energy_above_hull_meV_per_atom": 102, "magnetic_order": "none"}, "notes_on_the_results": {"notes": ["The free electrons' plasma energy is 3.25 eV (4.1 along b, 3.3 at 50° from c and 2.0 at 26° from a). The plasmon is given for light polarised in the direction in which the crystal conducts best. That polarisation's ε₁ first rises through zero at 2.15 eV, but with an ε₂ of 14 that is too damped to count as a plasmon. The lowest zero that is sharp, or has little loss, is the plasmon at 15.79 eV.", "Up to 8 eV, the mean ε₂ of the transitions between bands has a local peak of 7.6 at 5.4 eV. For light polarised in the direction in which the crystal conducts best, the ε₂ of the transitions between bands is already over 1 at 0.3 eV, the lowest energy that is looked at, so no onset is given. A clear window, in which it stays under 1 just above the plasmon, is looked for only where the plasmon lies under 5 eV.", "At 633 nm, by axis, ε is −2.0 + 14i at 49° from a, −1.7 + 13i along b and 1.9 + 14i at 25° from c. Depending on the polarisation, the reflectance runs from 39 to 53%, a contrast of 14 points.", "The absorption of a small sphere of it in water has no strong, clear peak between 0.5 and 5 eV, but rises to 51 μm² per μm³ by 5 eV. The sphere's plasmon needs ε₁ near −3.5 and a small ε₂.", "From 0.33 eV to 4.64 eV, ε₁ is negative for one polarisation and positive for another, and that is the widest of several such stretches. But to count as hyperbolic it has to be larger in size than ε₂ in both, and no such range is 0.05 eV wide. Within that stretch it comes nearest at 2.76 eV, where ε is −5.8 + 10i at 41° from c and 4.1 + 6.2i at 16° from a."]}, "run_times": {"this_property": ["r²SCAN single point with independent-particle optics (7 atoms, 480 k-points, 240-point k-mesh for the optics, 116 bands, k·p interpolation between the k-points): 1.8 min on 4 vCPUs (Intel Xeon)."]}}